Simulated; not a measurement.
{"formula": "TbAuGe", "space_group": "P6_3mc", "property": "Seebeck coefficient against doping and temperature", "of": {"carriers": "electrons"}, "method": {"name": "Boltzmann equation at a constant relaxation time, on HSE06's bands without spin–orbit coupling, as our own script fitted them to its levels and r²SCAN's", "program": "Our DFT code and BoltzTraP2 26.3.1", "known_error": "In our tests on five undoped semimetals at 300 K, it had the wrong sign in two, and missed the measured coefficients by 8 to 79 μV/K, while it gave another, Fe₂VAl, a false gap of about 1 eV. In later tests with our DFT code on ScAs and WSi₂, whose bands overlap by over 1 eV, it had the right signs, and missed their small coefficients by up to 7 μV/K. Our only test on a doped crystal whose bands overlap by over 0.1 eV in r²SCAN was Cu₃SbSe₄, which is really a semiconductor, and there it missed measured coefficients by up to 370 μV/K. Those tests were with spin–orbit coupling."}, "notes": ["BoltzTraP2 interpolated the bands from 714 k-points that symmetry leaves distinct, and misses further points near the edges by about 3 meV.", "Each mass is that of one parabolic band with as many electrons and the same conductivity or Seebeck coefficient. Those are of the electrons alone, and count the undoped crystal's own among them.", "The values without an axis are for grains of all orientations side by side.", "While one sign of carrier conducts, the coefficient depends on how the relaxation time changes with energy, and not on its length. The second set of values has scattering in proportion to the density of states, which in doped crystals missed measurements by more, nearly always falling short, and sometimes had the wrong sign. Among undoped semimetals it had the measured sign in CoSi, NbP, NbAs, TaAs and ScAs, but on r²SCAN's bands not in Fe₂VAl.", "Doping only moves the Fermi level in the static crystal's bands, which is crude at 10²¹ per cm³. Phonon drag and polarons are left out, and whether the crystal can be so doped or so heated isn't calculated.", "The remaining notes are on the crystal's structure and ground state.", "Tb is calculated as trivalent, with its 4f electrons held in the core, so their moment and levels are left out. Its PAW file is pslibrary's, regenerated with an added f projector that was set by agreement with VASP.", "The ground state's values with spin–orbit coupling are our DFT code's without it, plus the changes that VASP finds in r²SCAN, since our DFT code can't add it with our PAW files that hold 4f electrons in the core."], "caution": "Some of these results are doubtful; see the notes after them.", "structure": {"cell": {"a": 4.429, "c": 7.402}, "sites": [["Tb", "2a", 0, 0, 0], ["Au", "2b", "1/3", "2/3", 0.215], ["Ge", "2b", "1/3", "2/3", 0.791]], "relaxed_in": "r²SCAN", "starting_structure": "a calculated one from the Materials Project"}, "values": {"net_doping_per_cm3": [1e+18, 1e+19, 1e+20, 1e+21], "seebeck_coefficient_microvolt_per_K": {"300 K": [-27, -28, -37, -53], "600 K": [-27, -28, -41, -77], "900 K": [-19, -21, -32, -83]}, "seebeck_coefficient_with_scattering_by_density_of_states_microvolt_per_K": {"300 K": [117, 118, 128, 46], "600 K": [74, 76, 91, 135], "900 K": [51, 52, 62, 120]}, "seebeck_coefficient_by_axis_microvolt_per_K": {"a": {"300 K": [-27, -28, -37, -49], "600 K": [-24, -26, -37, -67], "900 K": [-15, -16, -26, -68]}, "c": {"300 K": [-30, -31, -40, -72], "600 K": [-40, -42, -61, -126], "900 K": [-42, -44, -64, -146]}}, "conductivity_over_relaxation_time_1e18_per_ohm_m_s": {"300 K": [33, 33, 36, 63], "600 K": [37, 37, 39, 60], "900 K": [42, 42, 43, 59]}, "conductivity_over_relaxation_time_by_axis_1e18_per_ohm_m_s": {"a": {"300 K": [43, 43, 46, 81], "600 K": [47, 47, 49, 75], "900 K": [53, 53, 54, 71]}, "c": {"300 K": [14, 14, 15, 28], "600 K": [16, 16, 17, 31], "900 K": [20, 20, 21, 34]}}, "undoped_seebeck_coefficient_microvolt_per_K": {"300 K": -27, "600 K": -27, "900 K": -19}, "undoped_seebeck_coefficient_with_scattering_by_density_of_states_microvolt_per_K": {"300 K": 116, "600 K": 74, "900 K": 51}, "undoped_seebeck_coefficient_by_axis_microvolt_per_K": {"a": {"300 K": -27, "600 K": -24, "900 K": -15}, "c": {"300 K": -30, "600 K": -40, "900 K": -42}}, "undoped_conductivity_over_relaxation_time_1e18_per_ohm_m_s": {"300 K": 33, "600 K": 37, "900 K": 42}, "undoped_conductivity_over_relaxation_time_by_axis_1e18_per_ohm_m_s": {"a": {"300 K": 43, "600 K": 47, "900 K": 53}, "c": {"300 K": 14, "600 K": 16, "900 K": 20}}, "undoped_carriers_of_each_sign_per_cm3": {"300 K": 1.5e+20, "600 K": 1.9e+20, "900 K": 2.5e+20}, "fermi_level_above_the_conduction_band_bottom_eV": {"300 K": [0.02, 0.02, 0.04, 0.12], "600 K": [-0.03, -0.02, 0.0, 0.1], "900 K": [-0.08, -0.08, -0.06, 0.06]}, "conductivity_mass_in_electron_masses": {"300 K": [0.57, 0.58, 0.59, 0.7], "600 K": [0.7, 0.7, 0.71, 0.79], "900 K": [0.84, 0.84, 0.84, 0.92]}, "seebeck_mass_in_electron_masses": {"300 K": [2.6, 2.6, 2.7, 3.2], "600 K": [2.9, 2.9, 2.9, 3.0], "900 K": [2.9, 2.9, 2.9, 3.0]}, "highest_power_factor_over_relaxation_time_1e10_W_per_m_K2_s": {"300 K": 17, "600 K": 36, "900 K": 40}, "doping_at_that_power_factor_per_cm3": {"300 K": 1e+21, "600 K": 1e+21, "900 K": 1e+21}, "seebeck_coefficient_at_that_power_factor_microvolt_per_K": {"300 K": -53, "600 K": -77, "900 K": -83}, "overlap_of_these_bands_eV": 0.59}, "ground_state": {"method": "r²SCAN", "program": "our DFT code", "energy_above_hull_meV_per_atom": 0, "magnetic_order_without_4f_moments": "none"}, "notes_on_the_results": {"notes": ["The bands are r²SCAN's, corrected by a fit to HSE06's own levels at 78 k-points. Near the edges the fit misses a point that is left out of it by about 14 meV, on average.", "The bands have an overlap of 0.59 eV, against an overlap of 0.43 eV in r²SCAN. A narrow gap or an overlap can change much with the method, and these results with it. The 4f electrons of Tb are held in the core. That leaves out their moments, which would scatter the carriers, and their levels, which may lie in the gap and trap them.", "Within 0.3 eV of their bottom, the conduction bands have minima at M (3 valleys), at a point near k = (0, 0, 0.27) (2 valleys, 0.11 eV higher) and at a point near k = (0.5, 0, 0.21) (6 valleys, 0.27 eV higher). Here k is in the reciprocal axes of the conventional cell. Near the conduction band's bottom the fit misses one of HSE06's own levels by 53 meV, so a valley there may be only the fit's, and the electrons' masses and coefficients may be well off. Valleys with a barrier of under 15 meV between them count as one.", "These bands leave out spin–orbit coupling, which our DFT code can't give with the PAW files that we made to hold 4f in the core. It would change the coefficient wherever it splits or moves a band's edge. In VASP's r²SCAN, the bands have an overlap of 0.42 eV with it, and an overlap of 0.42 eV without.", "If the real crystal has a gap, even HSE06 may leave it too narrow or closed, since the structure was relaxed without one, which can move the bonds that set it.", "The undoped crystal's own electrons and holes change the coefficient by 10 μV/K or more up to 10²¹ per cm³ at 300 K, up to 10²¹ at 600 K and up to 10²¹ at 900 K, and the second set's often at heavier doping and lower temperature too. Those values hang on the overlap, and on giving electrons and holes the same relaxation time.", "The undoped values hang on the overlap, and the coefficient above all on the assumption that electrons and holes have the same relaxation time. At 300, 600 and 900 K the two sets disagree even in its sign, so the bands alone don't settle it.", "The highest power factor is sought among the dopings of 10¹⁷ to 10²¹ per cm³ that give the coefficient the carriers' own sign, and leave the Fermi level within 0.5 eV of the overlap. At 300, 600 and 900 K it is still rising at one of those limits. At 300, 600 and 900 K its coefficient is under 100 μV/K in size, so the carriers' own conduction of heat would leave a poor thermoelectric."]}, "run_times": {"this_property": ["Our DFT code, r²SCAN single point with band energies, 7 runs (6 atoms, 600 k-points): from 14 s (bands at 10 k-points) to 30 s (bands at 247 k-points) on 4 vCPUs (AMD EPYC), summing to 2.3 min.", "Gaussian-process model of a hybrid's correction to the bands, 4 runs: 2 to 3 s each on 4 vCPUs (Intel Xeon), summing to 9 s.", "Our DFT code, HSE06 single point with band energies, 3 runs (6 atoms, 75 k-points, light settings): from 74 s (bands at 20 k-points) to 2.4 min (bands at 28 k-points) on 16 vCPUs (AMD EPYC), summing to 5.3 min.", "BoltzTraP2, band interpolation and Boltzmann transport (6 atoms, 10 bands, 714 irreducible k-points): 28 s on 4 vCPUs (Intel Xeon).", "BoltzTraP2, band interpolation and search for valleys (6 atoms, 10 bands, 714 irreducible k-points): 26 s on 4 vCPUs (Intel Xeon).", "Together these used 99 vCPU-minutes."]}}